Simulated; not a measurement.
{"formula": "NiAuZn2", "space_group": "P4/mmm", "property": "orbital make-up of the electronic states", "method": {"name": "r²SCAN, with Löwdin's projections of the states", "program": "our DFT code", "known_error": "In our tests on 61 crystals, our DFT code and VASP agreed within 0.05 eV on a centre and 1 point on a share nine times in ten, but another choice of orbitals often changes a share by 10 to 60% of itself, and typically moves a centre by 0.1 eV, or by 0.3 for an early metal's d and 0.7 for a metal's p."}, "notes": ["Our DFT code projects the states on free atoms' orbitals, made orthogonal by Löwdin's method, and our own script averages over energy, so counts and shares are approximate.", "A shell's centre is the mean energy of the middle 80% of its filled states, over all its element's atoms, and its marks are the means around their 10% and 90% points. Its count includes its share of the bonds, so a formally empty shell has one too.", "In our tests against measurement (in arXiv:1505.05245 and arXiv:2007.11150), r²SCAN put the d states of Zn and Cd 1.6 to 3.2 eV too high.", "Energies are from the Fermi level, and states are counted down to −12 eV, or −17 for Zn 3d. A shell may have gaps between its marks, so its centre is a mean and needn't be a level. Weight in a distant band can pull a mark far out, and the centre too.", "Densities of states are of both spins, and are converged to about 5%, except beside narrow peaks and in dips. Those at the Fermi level are averaged over about 0.1 eV, so beside a steep edge they take in its tail.", "These states are calculated without spin–orbit coupling, which would split Au 5d."], "caution": "Some of these results are doubtful; see the notes after them.", "structure": {"cell": {"a": 2.979, "c": 6.12}, "sites": [["Ni", "1a", 0, 0, 0], ["Au", "1b", 0, 0, 0.5], ["Zn", "2h", 0.5, 0.5, 0.2171]], "relaxed_in": "r²SCAN", "starting_structure": "a calculated one from the Alexandria database"}, "values": {"filled_shells": {"Ni 3d": {"electrons_per_atom": 9.1, "centre_eV": -1.69, "lower_mark_eV": -3.1, "upper_mark_eV": -0.8}, "Au 5d": {"electrons_per_atom": 9.8, "centre_eV": -5.16, "lower_mark_eV": -7.3, "upper_mark_eV": -3.5}, "Zn 3d": {"electrons_per_atom": 10.0, "centre_eV": -7.63, "lower_mark_eV": -8.1, "upper_mark_eV": -6.7}}, "states_at_the_fermi_level_per_eV_per_atom": 0.38, "mean_states_per_eV_per_atom_in_ranges_from_the_fermi_level": {"−1.5 to 0 eV": 0.88, "−0.3 to 0 eV": 0.44, "0 to 0.3 eV": 0.34, "0 to 1.5 eV": 0.27}, "shares_at_the_fermi_level_percent": {"Ni 3d": 42, "Au 5d": 4, "Zn 3d": 1, "the rest": 52}, "states_at_the_fermi_level_per_eV_per_atom_of_its_element": {"Ni 3d": 0.65, "Au 5d": 0.069, "Zn 3d": 0.008}}, "ground_state": {"method": "r²SCAN", "program": "our DFT code", "energy_above_hull_meV_per_atom": 29, "magnetic_order": "none"}, "notes_on_the_results": {"notes": ["Within 1.5 eV of the Fermi level the density of states, per eV and atom and averaged over about 0.1 eV, is highest (2.39) at −1.40 eV. It stays above half of that from −1.63 to −1.12 eV, which reaches beyond those 1.5 eV. Within 1.5 eV of the Fermi level it is lowest (0.21) at the upper end of that range.", "The rest of the states lies in shells that aren't named, such as most elements' outer s, or in no orbital, as between the atoms. At the Fermi level it is so large that the named shells are a poor description. Most metals' empty p shells aren't projected on, so their neighbours' counts and shares take in part of that weight.", "The remaining notes are on the crystal's structure and ground state.", "The crystal's relaxation began in space group Pmmm with 4 atoms in the primitive cell, and ended within 0.03 Å of the higher symmetry of space group P4/mmm."]}, "run_times": {"this_property": ["Our DFT code, r²SCAN single point with density of states (4 atoms, 864 k-points, 5,324-point k-mesh for the density of states): 30 s on 4 vCPUs (AMD EPYC)."]}}